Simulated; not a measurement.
{"formula": "Sr3MnTi2O9", "space_group": "P-3m1", "property": "Bader charges", "method": {"name": "r²SCAN+U (U = 1.7 eV on Mn and 1.4 eV on Ti), with Bader's analysis of the density", "program": "our DFT code", "known_error": "In our tests on over 100 crystals, our DFT code's and VASP's mean charges of an element differed by 0.01 e in the median, and by about 0.3 e at most, in perchlorates, where our DFT code's match a calculation with all the electrons."}, "notes": ["A Bader charge is not an oxidation state: in a salt it's usually smaller, and in an alloy it also counts how the atoms share the space.", "Our own script averages the atoms' charges, and gives any maximum of the density on a bond between two like atoms of a non-metal or metalloid to those atoms.", "The remaining notes are on the crystal's structure and ground state.", "In our tests on oxides, the gap in r²SCAN with a U missed measured ones by 0.5 eV on average, and was about as often too wide as too narrow.", "r²SCAN+U can choose the wrong magnetic order, or give one to a crystal that really has none."], "caution": "The crystal's structure or ground state is in some doubt; see the notes after the results.", "structure": {"cell": {"a": 5.473, "c": 6.705}, "sites": [["Sr", "1a", 0, 0, 0], ["Sr", "2d", "1/3", "2/3", 0.3359], ["Mn", "1b", 0, 0, 0.5], ["Ti", "2d", "1/3", "2/3", 0.8301], ["O", "3e", 0.5, 0, 0], ["O", "6i", 0.1639, 0.8361, 0.6634]], "relaxed_in": "r²SCAN+U (U = 1.7 eV on Mn and 1.4 eV on Ti)", "starting_structure": "a calculated one from the Alexandria database"}, "values": {"mean_charges_e": {"Sr": 1.63, "Mn": 2.03, "Ti": 2.37, "O": -1.29}, "mean_basin_volumes_Å3": {"Sr": 15.2, "Mn": 6.5, "Ti": 6.6, "O": 12.1}}, "ground_state": {"method": "r²SCAN+U", "program": "our DFT code", "energy_above_hull_meV_per_atom": 0, "magnetic_order": "antiferromagnetic"}, "notes_on_the_results": {"notes": ["The remaining notes are on the crystal's structure and ground state.", "A non-collinear magnetic order, of which none was calculated, is likely to be lower."]}, "run_times": {"this_property": ["Our DFT code, r²SCAN+U single point with Bader charges (30 atoms, 144 k-points, spin-polarised): 54 s on 16 vCPUs (AMD EPYC)."]}}